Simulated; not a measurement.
{"formula": "ScMgNi", "space_group": "Cmcm", "property": "electric field gradients and quadrupole couplings", "method": {"name": "r²SCAN", "program": "our DFT code", "known_error": "In our tests on 74 crystals, 83 quadrupole couplings of various elements lay typically 10% from the measured ones, and within 25% four times in five, though small ones can be far off."}, "notes": ["The gradients are for atoms at rest. Vzz is the tensor's principal value of largest size. A coupling is the size of eQVzz/h, for the isotope's tabulated quadrupole moment Q (Stone, IAEA, INDC(NDS)-0833, 2021).", "The gradient at Ni is less sure than the known error says. In our repeats of gradients over 0.3 × 10²¹ V/m² that passed our other checks, our DFT code's and VASP's sizes differed by over a quarter at 17 of 48 sites of Ni and 12 of 44 of Ir, against 4% of all others."], "caution": "Some of these results are doubtful; see the notes after them.", "values": {"sites": {"Sc": {"Vzz_1e21_V_per_m2": 1.91, "asymmetry": 0.62, "Vzz_axis": "along b", "isotope": "45Sc", "quadrupole_coupling_size_MHz": 10.1, "highest_NQR_line_MHz": 2.08}, "Mg": {"Vzz_1e21_V_per_m2": -1.26, "asymmetry": 0.19, "isotope": "25Mg", "quadrupole_coupling_size_MHz": 6.08, "highest_NQR_line_MHz": 1.81}, "Ni": {"Vzz_1e21_V_per_m2": 5.95, "asymmetry": 0.75, "isotope": "61Ni", "quadrupole_coupling_size_MHz": 23.3, "highest_NQR_line_MHz": 12.7}}}, "structure": {"cell": {"a": 3.356, "b": 17.575, "c": 3.779}, "sites": [["Sc", "4c", 0, 0.0825, 0.25], ["Mg", "4c", 0, 0.3016, 0.25], ["Ni", "4c", 0, 0.456, 0.25]], "relaxed_in": "r²SCAN", "starting_structure": "a calculated one, made by putting other elements into a structure from the Materials Project or the Crystallography Open Database and relaxing it with the learned potential PET-OMat"}, "ground_state": {"method": "r²SCAN", "program": "our DFT code", "energy_above_hull_meV_per_atom": 5, "magnetic_order": "none"}, "notes_on_the_results": {"notes": ["At Mg and Ni, a coarser mesh of k-points may change the gradient by up to a quarter, or by 0.04 × 10²¹ V/m² where it is small."]}, "run_times": {"this_property": ["Our DFT code, r²SCAN single point with electric field gradients, 2 runs (6 atoms): 11 s (1,800 k-points) and 19 s (3,500 k-points) on 16 vCPUs (AMD EPYC)."]}}